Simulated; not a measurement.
{"material": "A free film of polar orthorhombic (Pca2₁) HfO2 with (111) faces, 5 layers of cations thick, at its crystal's own lattice, with 5 × (H2O taken up) on each face of the cell", "series": ["A free film of polar orthorhombic (Pca2₁) HfO2 with (111) faces, 5 layers of cations thick, at its crystal's own lattice, with both faces ended alike. What changes is the ending.", "A free film of HfO2 with faces that come from the fluorite cube's {111}, 5 layers of cations thick, at its crystal's own lattice, with 5 × (H2O taken up) on each face of the cell. What changes is the phase and its face.", "A free film of polar orthorhombic (Pca2₁) HfO2 with (111) faces, 5 layers of cations thick, at its crystal's own lattice, with n × (H2O taken up) on each face of the cell. What changes is the number n.", "A free film of a compound in the phase polar orthorhombic (Pca2₁) with (111) faces, 5 layers of cations thick, at its crystal's own lattice, with 5 × (H2O taken up) on each face of the cell. What changes is the compound."], "method": "Plane-wave PAW DFT in VASP 6.6.1, with static nuclei and a 600 eV cutoff, on a neutral periodic film of Hf20O50H20 with 14 Å of vacuum and a dipole correction. It was cut from the crystal's r²SCAN+rVV10 structure (indexed on a cell of 5.225, 5.015 and 5.038 Å at 90.0°, 90.0° and 90.0°), with a face of 7.108 × 7.242 Å at 60.8°. Energies are on a 1×2 k-mesh that is shifted off Γ. Levels are on a 2×2 one with Γ, which can miss a band's edge, and so are HSE06's energies, as differences from r²SCAN+rVV10's. One-shot HSE06 is HSE06's energy and levels on r²SCAN+rVV10's orbitals, without self-consistency. There is no vibrational energy, substrate or electrode. The learned potential PET-MAD, with an electrostatic term of ours, relaxed 1754 arrangements of a face on 1 cut of the crystal, with the inside held, and then 48 whole films. It also relaxed 5 starts made from the forms that like films take at another thickness or strain, in a smaller cell or in a like compound. With steps from PET-MAD, r²SCAN+rVV10 relaxed 6 structures, and this is the lowest that keeps the phase. The others ended +0.01, +0.02, +0.07, +0.08 and +0.10 eV from it. No larger cell was searched, and no other phase unless this film or a like one fell into it. Every atom was free, with no symmetry. The other functionals' values are single points on that structure and on its crystal's. By our own marks, a film keeps its phase if at most a twentieth of its middle layers' bonds break, as few are new, and as vectors they lie within 0.35 Å of the crystal's on average. A bond that moves by over 1.2 Å counts as broken.", "known_errors": ["r²SCAN+rVV10's adsorption energies of water, with no vibrations, against 10 heats measured on oxides' powders: 39% off on average (our mark is 25%), and 10 are too large in size; the changes between them are 59% off (mark 50%), and 26 of 33 go the right way. This missed our marks.", "r²SCAN+rVV10's adsorption energies of water and ammonia, with no vibrations, against 6 from thermal desorption off single faces of TiO2 and MgO: 24% off on average (our mark is 25%), and 5 are too large in size; the changes between them are 40% off (mark 50%), and 6 of 6 go the right way. This met our marks.", "r²SCAN+rVV10's surface energies with water, against 7 measured on powders: 62% off on average (our mark is 25%), and 0 are too large in size; the changes between them are 92% off (mark 50%), and 13 of 17 go the right way. This missed our marks.", "The crystals' ionisation energies in HSE06, one-shot or self-consistent, against 9 from photoemission on oxides and GaN: 7% off on average (our mark is 10%), and 3 are too large in size; the changes between them are 71% off (mark 50%), and 24 of 27 go the right way. This missed our marks.", "A search with twice the effort, from another seed, found a lower form, by over 0.02 J/m², in 3 of 34 films with an ending or moved ions that keep their phase. The largest gain was 0.09 J/m², or 8% of their mean surface energy.", "The records give the forms so found, but a film with no such start may have missed as much.", "With hydrogen on the faces, the levels depend on which of several nearly tied arrangements is lowest. In 33 of our first 94 watered films with several forms, those within 0.1 eV of each other differed by over 0.5 eV in the vacuum's step, and by up to 1.9 eV, or 30% of an ionisation energy.", "In PBEsol, Quantum ESPRESSO's energies for each area differ from VASP's by 1.1% on average, in 82 of our bare films.", "On average over the 348 of our bare HfO2 films that had both, one-shot HSE06 differs from self-consistent HSE06 by 0.3% in the energy for each area, +0.05 eV (+0.6%) in the ionisation energy and +0.13 eV (+2.5%) in the gap.", "Another code, our DFT code, with its own PAW files, puts the polar, antipolar and tetragonal crystals' r²SCAN+rVV10 energies over the monoclinic's within 2.1 meV per cation of VASP's, and within 3.5%."], "doubts": ["Some of these results are doubtful; see the notes after them."], "thickness_at_the_crystal's_density_nm": 1.47, "r²SCAN+rVV10_phase": "Of the 53 bonds that its middle has as cut, it has broken 0, and it has made 0 new. As vectors they lie 0.12 Å from the crystal's. The coordination there is 6.6. So it keeps its phase.", "energies": {"about": "The film's energy over that of its crystal and the gases, for the area of its two faces, so it's their mean. The cell takes up 10 H2O, as free molecules at 0 K.", "excess_energy_J_per_m2": {"r²SCAN+rVV10": -0.401, "r²SCAN": -0.406, "PBEsol": -0.493, "LDA": -0.934, "one-shot HSE06": -0.245}, "the_compound's_usual_phase": "monoclinic (P2₁/c)", "the_film's_energy_over_that_phase's_crystal_and_the_gases_meV_per_cation": {"r²SCAN+rVV10": -67.6, "r²SCAN": -52.2, "PBEsol": -78.3, "LDA": -213.2, "one-shot HSE06": 3.2}, "its_own_crystal's_part_of_that_meV_per_cation": {"r²SCAN+rVV10": 44.8, "r²SCAN": 61.7, "PBEsol": 60.0, "LDA": 48.6, "one-shot HSE06": 71.9}, "coverage": "11.13 × (H2O taken up) per nm²", "energy_of_the_change_from_the_bare_film_eV": {"for": "each (H2O taken up)", "r²SCAN+rVV10": -1.213, "r²SCAN": -1.07, "PBEsol": -1.074, "LDA": -1.459, "one-shot HSE06": -0.898, "methods_agree_on_the_sign": "yes"}}, "r²SCAN+rVV10_stress": {"about": "The film's stress beyond its crystal's, as the mean of its two faces. It's positive where a face would shrink, and x is along the cell's first axis.", "excess_stress_N_per_m": {"xx": -1.62, "yy": -0.32, "xy": -0.42}}, "r²SCAN+rVV10_polarisation": {"the_crystal's_bound_charge_by_formal_charges": "0.91 e on each face of the cell (33 μC/cm²), positive on the bottom", "cations'_mean_shift_against_the_anions_along_x_y_and_the_normal_A": {"in_the_crystal": [0.204, -0.114, -0.168], "in_the_film's_middle": [0.195, -0.092, -0.058]}, "about_that_shift": "The film's is the crystal's, plus the mean change in each middle cation's offset from the centre of the 8 anions that are its nearest in the unstrained crystal. ", "that_shift_in_the_middle_along_the_crystal's_as_percent_of_it": 73}, "levels_eV": {"the_top's_vacuum_over_the_bottom's": {"r²SCAN+rVV10": 3.21, "r²SCAN": 3.21, "PBEsol": 2.98, "LDA": 3.0}, "about_the_edges": "Against the vacuum beside each face. The film's own edges are its last filled and first empty levels, wherever in the film they lie. The crystal's edges are those of the bulk, placed by the mean potential at the middle layers' cations, so they leave out surface states and confinement.", "the_film's_own_edges": {"r²SCAN+rVV10": {"top": {"ionisation_energy": 7.61, "electron_affinity": 4.33}, "bottom": {"ionisation_energy": 4.41, "electron_affinity": 1.13}, "gap": 3.28}, "one-shot HSE06": {"top": {"ionisation_energy": 8.4, "electron_affinity": 4.22}, "bottom": {"ionisation_energy": 5.19, "electron_affinity": 1.01}, "gap": 4.18}}, "the_crystal's_edges": {"r²SCAN+rVV10": {"top": {"ionisation_energy": 8.33, "electron_affinity": 3.36}, "bottom": {"ionisation_energy": 5.13, "electron_affinity": 0.15}, "gap": 4.98}, "one-shot HSE06": {"top": {"ionisation_energy": 9.09, "electron_affinity": 2.86}, "bottom": {"ionisation_energy": 5.88, "electron_affinity": -0.35}, "gap": 6.23}}, "change_in_the_crystal's_ionisation_energy_from_the_bare_film_as_the_faces'_mean": {"r²SCAN+rVV10": -0.67, "one-shot HSE06": -0.67, "methods_agree_on_the_sign": "yes"}}, "r²SCAN+rVV10_structure": {"about": "Coordinations are Hoppe's effective ones, with their weighted bond lengths. An anion's charge is Bader's, with its hydrogens'. A face's anions are those down to 1.2 Å under its outer layer of cations.", "space_group_within_0.05_A": "P1", "its_cut_leaves_two_like_faces": false, "the_crystal": {"coordination": 6.8, "bond_A": 2.131, "bader_charge_e": 2.67, "anions": ["4 O on 3 cations at 2.10 Å, -1.32 e", "4 O on 4 cations at 2.17 Å, -1.34 e"]}, "layers_of_cations_from_the_top": {"coordination": [6.6, 6.6, 6.6, 6.5, 6.4], "bond_A": [2.125, 2.121, 2.122, 2.12, 2.114], "bader_charge_e": [2.67, 2.66, 2.66, 2.66, 2.66]}, "spacings_between_them_A": [2.953, 2.959, 2.963, 2.968], "their_changes_from_the_crystal's_percent": [0.5, 0.7, 0.8, 1.0], "each_face's_anions_and_any_foreign_ones_inside": {"top": ["4 O on 3 cations at 2.10 Å, -1.31 e", "2 O on 4 cations at 2.17 Å, -1.34 e", "2 OH on 1 cation at 2.07 Å, -0.67 e", "2 OH on 2 cations at 2.14 Å, -0.68 e", "2 OH2 on 0 cations, +0.01 e", "1 OH2 on 1 cation at 2.22 Å, +0.01 e"], "bottom": ["4 O on 3 cations at 2.10 Å, -1.32 e", "2 O on 4 cations at 2.19 Å, -1.34 e", "2 OH on 1 cation at 2.12 Å, -0.70 e", "1 OH on 2 cations at 2.17 Å, -0.71 e", "1 OH on 3 cations at 2.29 Å, -0.71 e", "1 OH2 on 0 cations, +0.00 e", "2 OH2 on 1 cation at 2.42 Å, -0.02 e"]}, "cell_A": [[7.108, 0.0, 0.0], [3.538, 6.319, 0.0], [0.0, 0.0, 33.6]], "fractional_positions": {"H": "0.5922 0.0952 0.7916; 0.5855 0.2877 0.7698; 0.4943 0.8342 0.7647; 0.8888 0.0346 0.7647; 0.1459 0.9603 0.7617; 0.3457 0.0663 0.7529; 0.8344 0.5156 0.7528; 0.3009 0.5947 0.7463; 0.3321 0.3240 0.7249; 0.7692 0.8417 0.7216; 0.7377 0.9186 0.2651; 0.0799 0.0559 0.2644; 0.5987 0.4756 0.2608; 0.4397 0.7905 0.2570; 0.8542 0.5134 0.2549; 0.0716 0.5213 0.2531; 0.4494 0.3860 0.2517; 0.0949 0.7966 0.2355; 0.8183 0.1832 0.2254; 0.0156 0.1883 0.2084", "O": "0.6748 0.1675 0.7875; 0.3878 0.9685 0.7757; 0.0249 0.9588 0.7479; 0.4350 0.4827 0.7358; 0.8618 0.5976 0.7336; 0.2680 0.2433 0.7122; 0.7246 0.9628 0.7027; 0.3186 0.8559 0.6927; 0.7978 0.3088 0.6896; 0.1349 0.6425 0.6753; 0.6716 0.6782 0.6561; 0.1304 0.1799 0.6472; 0.5063 0.2626 0.6458; 0.9245 0.9523 0.6230; 0.4022 0.6369 0.6125; 0.9839 0.5381 0.6074; 0.4667 0.9890 0.6049; 0.8031 0.3316 0.5869; 0.3303 0.3539 0.5682; 0.7856 0.8676 0.5598; 0.1739 0.9496 0.5575; 0.5871 0.6364 0.5330; 0.0585 0.3256 0.5239; 0.6452 0.2257 0.5202; 0.1296 0.6759 0.5196; 0.4621 0.0188 0.4992; 0.9891 0.0375 0.4798; 0.4431 0.5518 0.4712; 0.8368 0.6359 0.4696; 0.2459 0.3231 0.4454; 0.7181 0.0106 0.4360; 0.3013 0.9137 0.4319; 0.7907 0.3614 0.4313; 0.1220 0.7045 0.4114; 0.6476 0.7238 0.3925; 0.1028 0.2400 0.3830; 0.5024 0.3205 0.3822; 0.9050 0.0034 0.3557; 0.3724 0.7060 0.3472; 0.9589 0.6050 0.3439; 0.4501 0.0466 0.3433; 0.7779 0.3968 0.3239; 0.3057 0.4075 0.3086; 0.7649 0.9269 0.2929; 0.1421 0.0212 0.2911; 0.5795 0.6949 0.2679; 0.0096 0.4226 0.2583; 0.6020 0.3335 0.2569; 0.1549 0.6825 0.2546; 0.9632 0.0914 0.2145", "Hf": "0.9957 0.9870 0.6821; 0.9821 0.4694 0.6790; 0.4787 0.5317 0.6762; 0.4617 0.0122 0.6680; 0.6620 0.6675 0.5915; 0.6471 0.1640 0.5909; 0.1394 0.2163 0.5864; 0.1265 0.7057 0.5850; 0.3204 0.3571 0.5043; 0.3060 0.8492 0.5022; 0.8004 0.9008 0.4994; 0.7875 0.3890 0.4954; 0.9763 0.0410 0.4148; 0.9662 0.5358 0.4146; 0.4576 0.5880 0.4113; 0.4455 0.0773 0.4081; 0.6365 0.7302 0.3288; 0.6232 0.2271 0.3264; 0.1176 0.2802 0.3239; 0.1156 0.7498 0.3164"}}, "notes_on_the_results": {"doubts": ["By formal charges, the crystal's polarisation and any moved ions leave over 11 μC/cm² on each face. So its energy and stress include those of the field and the changed polarisation throughout it, and aren't its faces' own.", "Some of its molecules are on no cation, and can turn at little cost, so its levels and the vacuum's step are those of just one of many nearly tied arrangements."]}, "run_times": ["a crystal's r²SCAN+rVV10 relaxation in VASP, with steps from PET-MAD, 6 runs (12 atoms): 264 to 519 s each on 8 vCPUs (AMD EPYC).", "a search of the faces with the learned potential PET-MAD, 5 runs (60 to 90 atoms): 342 to 2,189 s each on 16 vCPUs (AMD EPYC, Intel Xeon).", "a film's r²SCAN+rVV10 relaxation in VASP, with steps from PET-MAD, 5 runs (60 to 90 atoms): 754 to 2,170 s each on 16 vCPUs (AMD EPYC, Intel Xeon).", "a film's r²SCAN+rVV10 relaxation in VASP, with steps from PET-MAD, 6 runs (90 atoms): 448 to 2,164 s each on 32 vCPUs (AMD EPYC, Intel Xeon).", "relaxations with the learned potential PET-MAD, 3 runs (60 to 90 atoms): 76 to 84 s each on 8 vCPUs (AMD EPYC, Intel Xeon).", "a film's single points in VASP, in r²SCAN+rVV10, r²SCAN, PBEsol and the LDA, with Bader's charges by critic2 (90 atoms): 1,008 s on 32 vCPUs (AMD EPYC).", "a film's one-shot HSE06 single point in VASP, after one in r²SCAN+rVV10 (90 atoms): 1,243 s on 32 vCPUs (AMD EPYC).", "a crystal's single points in VASP, in r²SCAN+rVV10, r²SCAN, PBEsol and the LDA, with Bader's charges by critic2, 2 runs (12 atoms): 207 to 257 s each on 8 vCPUs (AMD EPYC).", "a crystal's one-shot HSE06 single point in VASP, after one in r²SCAN+rVV10, 3 runs (12 atoms): 124 to 188 s each on 8 vCPUs (AMD EPYC).", "a crystal's r²SCAN+rVV10 relaxation in VASP, with steps from PET-MAD, 3 runs (12 to 24 atoms): 415 to 482 s each on 16 vCPUs (AMD EPYC).", "a crystal's single points in VASP, in r²SCAN+rVV10, r²SCAN, PBEsol and the LDA, with Bader's charges by critic2 (12 atoms): 176 s on 16 vCPUs (AMD EPYC).", "a film's single points in VASP, in r²SCAN+rVV10, r²SCAN, PBEsol and the LDA, with Bader's charges by critic2 (60 atoms): 958 s on 16 vCPUs (Intel Xeon).", "a film's one-shot HSE06 single point in VASP, after one in r²SCAN+rVV10 (60 atoms): 1,053 s on 16 vCPUs (AMD EPYC).", "a molecule's r²SCAN+rVV10 relaxation in VASP, and its single points in the other functionals (3 atoms): 457 s on 16 vCPUs (AMD EPYC)."]}